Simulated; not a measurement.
{"formula": "KYP2O6", "space_group": "C2/c", "property": "refractive index and optical absorption", "method": {"name": "r²SCAN by independent particles, moved to HSE06's gap, without excitons, local fields, phonons or spin–orbit coupling", "program": "dft", "known_error": "In our tests on 54 crystals with direct gaps over 1.2 eV, it missed the refractive index measured below the gap by 3% on average, while Abbe numbers were about a quarter too high, and absorption near the edge was often only half the measured."}, "notes": ["The onsets share the error of HSE06's gap. In our tests on 19 crystals other than halides to which it gave over 6 eV, HSE06 missed the measured gap, mostly an edge of absorption, by 0.65 eV on average, and was usually too narrow.", "The remaining notes are on the crystal's structure and ground state.", "The gap in r²SCAN is typically 20 to 30% too narrow, by our tests."], "values": {"refractive_index_at_long_wavelengths": 1.6, "electronic_permittivity": 2.57, "refractive_index_at_589_nm": 1.62, "refractive_index_at_589_nm_by_polarisation": {"at 28° from c": 1.61, "along b": 1.62, "at 32° from a": 1.62}, "birefringence_at_long_wavelengths": 0.015, "birefringence_at_589_nm": 0.014, "abbe_number": 52, "onset_of_direct_absorption_at_1_per_μm_eV": 6.29, "onset_above_band_gap_eV": 0.27, "onset_of_direct_absorption_at_10_per_μm_eV": 7.06, "direct_absorption_at_589_nm_per_μm": 0, "efficiency_of_an_ideal_solar_cell_0.5_μm_thick_by_direct_absorption_percent": 0.0}, "structure": {"cell": {"a": 7.451, "b": 11.131, "c": 8.254, "beta": 93.99}, "sites": [["K", "4e", 0, 0.1024, 0.25], ["Y", "4e", 0, 0.6674, 0.25], ["P", "8f", 0.1267, 0.3766, 0.1872], ["O", "8f", 0.0801, 0.3356, 0.0137], ["O", "8f", 0.1849, 0.5085, 0.2014], ["O", "8f", 0.2345, 0.2074, 0.7264]], "relaxed_in": "r²SCAN", "starting_structure": "a calculated one from the Alexandria database"}, "ground_state": {"method": "r²SCAN", "program": "dft", "energy_above_hull_meV_per_atom": 103, "magnetic_order": "none"}, "notes_on_the_results": {"notes": ["Every transition is moved up by 0.84 eV, which makes the least direct gap 6.21 eV, as in HSE06. The band gap in HSE06 is 6.02 eV, and without phonons nothing is absorbed between the two.", "The transition across r²SCAN's least direct gap, at Γ, is forbidden or nearly so: its Kane energy 2|p|²/m is under 0.01 eV. The first transition at that point whose mean Kane energy is 1 eV or more lies 1.84 eV higher.", "Some polarisation reaches 1 per μm at 6.26 eV, and at 6.76 eV all of them do, a spread of 0.51 eV. The first polarisation lies at 20° from a and the last at 22° from c, 88° apart.", "Up to 13 eV, the mean ε₂, smoothed by 0.1 eV, has peaks of 3.1 at 8.6 eV and 3.3 at 9.4 eV."]}, "run_times": {"this_property": ["HSE06 single point with band energies (20 atoms, 18 k-points, bands at 5 k-points): 13 s on 16 vCPUs (Intel Xeon).", "r²SCAN single point with independent-particle optics (20 atoms, 63 k-points, 145 bands, k·p interpolation between the k-points): 2.2 min on 4 vCPUs (Intel Xeon).", "r²SCAN single point with independent-particle optics (20 atoms, 63 k-points, 1 k-point for the optics, 52 empty bands): 45 s on 4 vCPUs (Intel Xeon).", "Together these used 15 vCPU-minutes."]}}